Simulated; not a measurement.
{"formula": "Y2W2O7(TeO3)2", "space_group": "P-1", "property": "refractive index and optical absorption", "method": {"name": "r²SCAN by independent particles, moved to HSE06's gap, without excitons, local fields, phonons or spin–orbit coupling", "program": "dft", "known_error": "In our tests on 54 crystals with direct gaps over 1.2 eV, it missed the refractive index measured below the gap by 3% on average, while Abbe numbers were about a quarter too high, and absorption near the edge was often only half the measured."}, "notes": ["If p, d or f levels of W and Te form a band edge, spin–orbit coupling mixes them, which can brighten a weak or forbidden transition, though not one that parity forbids, and can shrink the spread between polarisations.", "The onsets share the error of HSE06's gap. In our tests on 35 oxides of early transition metals to which it gave over 4 eV, HSE06's gap was always wider than the measured one, mostly an edge of absorption, by 1.0 eV on average.", "Coordinates of k are in the reciprocal axes of the conventional cell.", "The remaining notes are on the crystal's structure and ground state.", "In a wide-gap oxide of Ti, V, Nb, Ta, Mo or W, the gap in r²SCAN is typically 0 to 15% below the measured edge of absorption, by our tests."], "structure": {"cell": {"a": 6.509, "b": 6.869, "c": 11.413, "alpha": 90.39, "beta": 98.11, "gamma": 93.61}, "sites": [["Y", "2i", 0.1279, 0.382, 0.3622], ["Y", "2i", 0.2749, 0.8682, 0.8845], ["W", "2i", 0.2461, 0.8917, 0.187], ["W", "2i", 0.3845, 0.3642, 0.6996], ["Te", "2i", 0.2526, 0.3936, 0.0467], ["Te", "2i", 0.3346, 0.8138, 0.562], ["O", "2i", 0.0215, 0.0904, 0.8596], ["O", "2i", 0.075, 0.3286, 0.1575], ["O", "2i", 0.1204, 0.6457, 0.4894], ["O", "2i", 0.1437, 0.4437, 0.7218], ["O", "2i", 0.179, 0.8378, 0.687], ["O", "2i", 0.234, 0.6766, 0.0461], ["O", "2i", 0.2852, 0.0579, 0.3097], ["O", "2i", 0.2926, 0.6631, 0.2798], ["O", "2i", 0.3153, 0.2474, 0.559], ["O", "2i", 0.3477, 0.0512, 0.0685], ["O", "2i", 0.4182, 0.1556, 0.799], ["O", "2i", 0.483, 0.5831, 0.8568], ["O", "2i", 0.5003, 0.3965, 0.3755]], "relaxed_in": "r²SCAN", "starting_structure": "a guess, made by putting other elements into another crystal's structure, and relaxing or resizing it with learned potentials"}, "values": {"refractive_index_at_long_wavelengths": 2.12, "electronic_permittivity": 4.49, "refractive_index_at_589_nm": 2.18, "refractive_index_at_589_nm_by_polarisation": {"at 48° from a": 2.13, "at 45° from c": 2.17, "at 42° from a": 2.22}, "birefringence_at_long_wavelengths": 0.079, "birefringence_at_589_nm": 0.089, "abbe_number": 28, "onset_of_direct_absorption_at_1_per_μm_eV": 4.53, "onset_above_band_gap_eV": 0.06, "onset_of_direct_absorption_at_10_per_μm_eV": 4.89, "direct_absorption_at_589_nm_per_μm": 0, "efficiency_of_an_ideal_solar_cell_0.5_μm_thick_by_direct_absorption_percent": 0.0}, "ground_state": {"method": "r²SCAN", "program": "dft", "energy_above_hull_meV_per_atom": 0, "magnetic_order": "none"}, "notes_on_the_results": {"notes": ["Every transition is moved up by 0.92 eV, which makes the least direct gap 4.52 eV, as in HSE06. The band gap in HSE06 is 4.46 eV, and without phonons nothing is absorbed between the two.", "The transition across r²SCAN's least direct gap, at a point near k = (0.16, −0.38, 0.45), is weak: its Kane energy 2|p|²/m is 0.18 eV, as a mean over polarisations. The first transition at that point whose mean Kane energy is 1 eV or more lies 1.05 eV higher.", "Some polarisation reaches 1 per μm at 4.52 eV, and at 4.70 eV all of them do, a spread of 0.18 eV. The first polarisation lies at 36° from c and the last at 33° from a, 83° apart.", "Up to 12 eV, the mean ε₂, smoothed by 0.1 eV, has a peak of 6.1 at 6.4 eV."]}, "run_times": {"this_property": ["HSE06 single point with band energies (38 atoms, 12 k-points, bands at 8 k-points): 28 s on 16 vCPUs (AMD EPYC).", "r²SCAN single point with independent-particle optics (38 atoms, 36 k-points, 18-point k-mesh for the optics, 310 bands, k·p interpolation between the k-points): 75 s on 16 vCPUs (Intel Xeon).", "r²SCAN single point with independent-particle optics (38 atoms, 36 k-points, 1 k-point for the optics, 104 empty bands): 44 s on 16 vCPUs (Intel Xeon).", "Together these used 39 vCPU-minutes."]}}